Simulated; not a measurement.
{"series": "Single impacts of Ar at 50 eV on Si₀.₅Ge₀.₅(100)-(2×1), with one Cl on each dimer atom, at 55° from the normal", "what_changes": "the aim, and with it the azimuth", "about": "These values are gathered from the members' own records, and the series may have further members that aren't given here. A pair of members is compared in the methods that have both. The methods disagree on it if two put it in opposite orders, each by more than any stated margin, and it's otherwise too close to tell if one is within that margin. Signs are counted likewise. A percentage is null where the mean size is within the margin. Agreement between methods doesn't show that they're right.", "quantities": [{"quantity": "the share of its energy that the projectile takes away, in %", "methods_and_checks": ["Each value is from one trajectory of a neutral atom into a slab at rest, by Born–Oppenheimer dynamics in VASP in the functional that is named. It hasn't been checked against measurements. The periodic cells are small, which can change what leaves and the damage. Such cells were tested against much larger ones with Ar, on a learned potential. Where either cell lost an atom off its top, both lost as many in about 70%. The counts of broken bonds differed by 28% of their mean. Bonds are judged by distance."], "members": [{"member": "point 1 of an evenly scattered sequence", "note": "In r²SCAN: The Ar is reflected, and keeps 22.66 eV (45.3% of its energy). Nothing else leaves within 500 fs. Once relaxed, atoms of the slab that have moved by over 1 Å: 4 Cl (the deepest began 1.9 Å above the host's top), of which 3 took a like atom's place. The furthest move is 5.35 Å. Bonds between its remaining atoms that are broken: 2 Si–Cl and 1 Ge–Cl. New ones: 3 Si–Cl (2.05 to 2.08 Å). Its own record lists a doubt.", "r²SCAN": 45.3}, {"member": "point 2 of an evenly scattered sequence", "note": "In r²SCAN: The Ar is reflected, and keeps 11.29 eV (22.6% of its energy). Nothing else leaves within 456 fs. Once relaxed, atoms of the slab that have moved by over 1 Å: 2 Ge (the deepest began 3.9 Å beneath the host's top), of which 1 took a like atom's place. The furthest move is 4.62 Å. Bonds between its remaining atoms that are broken: 5 Ge–Ge and 2 Ge–Si. New ones: 7 Ge–Ge and 5 Ge–Si (2.40 to 2.83 Å). Its own record lists a doubt.", "r²SCAN": 22.6}]}, {"quantity": "the projectile's greatest depth beneath the host's highest atom, in Å", "methods_and_checks": ["Each value is from one trajectory of a neutral atom into a slab at rest, by Born–Oppenheimer dynamics in VASP in the functional that is named. It hasn't been checked against measurements."], "members": [{"member": "point 1 of an evenly scattered sequence", "note": "Its own record lists a doubt.", "r²SCAN": -2.7}, {"member": "point 2 of an evenly scattered sequence", "note": "Its own record lists a doubt.", "r²SCAN": 1.52}]}, {"quantity": "the greatest kinetic energy of any of the slab's atoms, in eV", "methods_and_checks": ["Each value is from one trajectory of a neutral atom into a slab at rest, by Born–Oppenheimer dynamics in VASP in the functional that is named. It hasn't been checked against measurements."], "members": [{"member": "point 1 of an evenly scattered sequence", "note": "Its own record lists a doubt.", "r²SCAN": 12.36}, {"member": "point 2 of an evenly scattered sequence", "note": "Its own record lists a doubt.", "r²SCAN": 17.95}]}, {"quantity": "the potential energy at the step with the greatest force on the projectile, in eV", "methods_and_checks": ["Single points in VASP on structures from one r²SCAN trajectory for each member, counted from the slab at rest and the projectile far away. All the methods share those structures, and what an impact leaves is partly chance, so their agreement doesn't make a jump between members a trend. No such energy has been checked against a measurement."], "members": [{"member": "point 1 of an evenly scattered sequence", "note": "Its own record lists a doubt.", "r²SCAN": 12.22, "r²SCAN+rVV10": 12.06, "PBEsol": 11.36, "RPBE": 12.54}, {"member": "point 2 of an evenly scattered sequence", "note": "Its own record lists a doubt.", "r²SCAN": 30.36, "r²SCAN+rVV10": 30.07, "PBEsol": 28.55, "RPBE": 30.95}], "agreement": {"margin": 0.2, "all methods": {"on_each_member's_sign": {"agree": 2, "disagree": 0}, "on_each_pair's_order": {"agree": 1, "disagree": 0}}, "r²SCAN+rVV10 against r²SCAN": {"on_each_member's_sign": {"agree": 2, "disagree": 0}, "on_each_pair's_order": {"agree": 1, "disagree": 0}, "mean_difference": -0.225, "mean_absolute_difference_as_percent_of_the_mean_size": 1.1, "mean_absolute_difference_in_changes_between_members_as_percent_of_their_mean_size": 0.7}, "PBEsol against r²SCAN": {"on_each_member's_sign": {"agree": 2, "disagree": 0}, "on_each_pair's_order": {"agree": 1, "disagree": 0}, "mean_difference": -1.33, "mean_absolute_difference_as_percent_of_the_mean_size": 6.3, "mean_absolute_difference_in_changes_between_members_as_percent_of_their_mean_size": 5.2}, "RPBE against r²SCAN": {"on_each_member's_sign": {"agree": 2, "disagree": 0}, "on_each_pair's_order": {"agree": 1, "disagree": 0}, "mean_difference": 0.455, "mean_absolute_difference_as_percent_of_the_mean_size": 2.1, "mean_absolute_difference_in_changes_between_members_as_percent_of_their_mean_size": 1.5}}}, {"quantity": "the lasting energy of the relaxed slab and of all that left it, in eV", "methods_and_checks": ["Single points in VASP on structures from one r²SCAN trajectory for each member, counted from the slab at rest and the projectile far away. All the methods share those structures, and what an impact leaves is partly chance, so their agreement doesn't make a jump between members a trend. No such energy has been checked against a measurement. The periodic cells are small, which can change what leaves and the damage. Such cells were tested against much larger ones with Ar, on a learned potential. Where either cell lost an atom off its top, both lost as many in about 70%. The counts of broken bonds differed by 28% of their mean. Bonds are judged by distance."], "members": [{"member": "point 1 of an evenly scattered sequence", "note": "One k-point couples the damage to its periodic images, so each method's value includes +0.04 eV, by which a shifted 2×2 mesh changes r²SCAN's on the same structures. Its own record lists a doubt.", "r²SCAN": 2.28, "r²SCAN+rVV10": 2.19, "PBEsol": 1.87, "RPBE": 2.41}, {"member": "point 2 of an evenly scattered sequence", "note": "One k-point couples the damage to its periodic images, so each method's value includes +0.27 eV, by which a shifted 2×2 mesh changes r²SCAN's on the same structures. Its own record lists a doubt.", "r²SCAN": 7.48, "r²SCAN+rVV10": 7.43, "PBEsol": 6.36, "RPBE": 6.51}], "agreement": {"margin": 0.3, "all methods": {"on_each_member's_sign": {"agree": 2, "disagree": 0}, "on_each_pair's_order": {"agree": 1, "disagree": 0}}, "r²SCAN+rVV10 against r²SCAN": {"on_each_member's_sign": {"agree": 2, "disagree": 0}, "on_each_pair's_order": {"agree": 1, "disagree": 0}, "mean_difference": -0.07, "mean_absolute_difference_as_percent_of_the_mean_size": 1.4, "mean_absolute_difference_in_changes_between_members_as_percent_of_their_mean_size": 0.8}, "PBEsol against r²SCAN": {"on_each_member's_sign": {"agree": 2, "disagree": 0}, "on_each_pair's_order": {"agree": 1, "disagree": 0}, "mean_difference": -0.765, "mean_absolute_difference_as_percent_of_the_mean_size": 15.7, "mean_absolute_difference_in_changes_between_members_as_percent_of_their_mean_size": 13.7}, "RPBE against r²SCAN": {"on_each_member's_sign": {"agree": 2, "disagree": 0}, "on_each_pair's_order": {"agree": 1, "disagree": 0}, "mean_difference": -0.42, "mean_absolute_difference_as_percent_of_the_mean_size": 11.3, "mean_absolute_difference_in_changes_between_members_as_percent_of_their_mean_size": 21.2}}}]}